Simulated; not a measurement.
{"formula": "NaBe2GaF8", "space_group": "C2/m", "property": "electric field gradients and quadrupole couplings", "method": {"name": "r²SCAN", "program": "dft", "known_error": "In our tests on 74 crystals, 83 quadrupole couplings of various elements lay typically 10% from the measured ones, and within 25% four times in five, though small ones can be far off."}, "notes": ["The gradients are for atoms at rest. Vzz is the tensor's principal value of largest size. A coupling is the size of eQVzz/h, for the isotope's tabulated quadrupole moment Q (Stone, IAEA, INDC(NDS)-0833, 2021). A site's number counts its element's sites in the structure's order.", "The remaining notes are on the crystal's structure and ground state.", "The gap of a halide in r²SCAN is typically 25 to 35% too narrow, by our tests."], "structure": {"cell": {"a": 7.773, "b": 5.231, "c": 6.933, "beta": 89.36}, "sites": [["Na", "2a", 0, 0, 0], ["Be", "4i", 0.3608, 0, 0.2763], ["Ga", "2c", 0, 0, 0.5], ["F", "4i", 0.2372, 0, 0.4576], ["F", "4i", 0.2776, 0, 0.0878], ["F", "8j", 0.0228, 0.2519, 0.6963]], "relaxed_in": "r²SCAN", "starting_structure": "a calculated one from the Alexandria database"}, "values": {"sites": {"Na": {"Vzz_1e21_V_per_m2": -1.83, "asymmetry": 0.26, "isotope": "23Na", "quadrupole_coupling_size_MHz": 4.59, "highest_NQR_line_MHz": 2.32}, "Be": {"Vzz_1e21_V_per_m2": -0.48, "asymmetry": 0.12, "isotope": "9Be", "quadrupole_coupling_size_MHz": 0.617, "highest_NQR_line_MHz": 0.309}, "Ga": {"Vzz_1e21_V_per_m2": -2.28, "asymmetry": 0.0, "Vzz_axis": "towards a neighbouring F", "isotope": "69Ga", "quadrupole_coupling_size_MHz": 9.42, "highest_NQR_line_MHz": 4.71}, "F1": {"Vzz_1e21_V_per_m2": 12.2, "asymmetry": 0.35}, "F2": {"Vzz_1e21_V_per_m2": 5.76, "asymmetry": 0.38}, "F3": {"Vzz_1e21_V_per_m2": 10.8, "asymmetry": 0.37}}}, "ground_state": {"method": "r²SCAN", "program": "dft", "energy_above_hull_meV_per_atom": 39, "magnetic_order": "none"}, "notes_on_the_results": {"notes": ["By Löwdin's projections, Ga's p orbital along the axis of Vzz holds 0.35 electrons, and the two across it 0.35 each on average. These counts move charge from anions to cations, so they compare only between sites with like neighbours, and to about 0.03 electron. In our tests an imbalance of under 0.2 electron followed the gradient poorly."]}, "run_times": {"this_property": ["r²SCAN single point with electric field gradients (12 atoms, 288 k-points): 18 s on 4 vCPUs (Intel Xeon).", "r²SCAN single point (12 atoms, 288 k-points): 25 s on 4 vCPUs (Intel Xeon).", "Together these used 2.9 vCPU-minutes."]}}